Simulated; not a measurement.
{"formula": "LiAcCu2As2", "space_group": "P-3m1", "property": "relaxed structure and formation energy", "method": {"name": "r²SCAN", "program": "dft", "known_error": "On compounds other than oxides and halides in our tests, it missed measured formation enthalpies by 0.06 eV per atom and volumes by 1.6% on average."}, "notes": ["A learned potential took the relaxation's first steps, and DFT finished it. No distortion of lower symmetry was looked for, except any that an order of spins or orbitals brings, so the crystal may be unstable against one.", "The values with spin–orbit coupling rest on a further run, with no atom moved. All the others leave it out.", "The hull is built from a list of measured and predicted phases of these elements, in the same method. Most of those were relaxed by a learned potential and then loosely by DFT, which in a few left the potential's cell as it was.", "In our tests the cohesive energies of 22 transition metals missed by 0.4 eV per atom on average, and a compound carries its elements' errors in proportion.", "The states at the Fermi level are averaged over about 0.1 eV.", "The formation energy is relative to bcc Li, fcc Ac, fcc Cu and black As (not its usual form).", "Our list of phases has no other structure of this formula, so none was compared.", "Actinium has no stable isotope, so this crystal is radioactive."], "values": {"formation_energy_eV_per_atom": -0.815, "energy_above_hull_meV_per_atom": 0, "cohesive_energy_eV_per_atom": 3.92, "band_gap_eV": 0.0, "states_at_fermi_level_per_eV_per_atom": 0.04, "unenhanced_sommerfeld_coefficient_mJ_per_K2_per_mol_of_atoms": 0.1, "density_g_per_cm3": 7.59, "volume_Å3_per_atom": 18.64, "magnetic_order": "none", "formation_energy_with_spin_orbit_eV_per_atom": -0.813, "band_gap_with_spin_orbit_eV": 0.0, "states_at_fermi_level_with_spin_orbit_per_eV_per_atom": 0.04, "dimensions_of_bonding": 3, "is_polar": false, "nearest_neighbours_Å": {"Cu–As": 2.49, "Li–Cu": 2.68, "Ac–As": 3.17}, "neighbours": {"Li": "6 Cu at 2.68 Å and 6 As at 2.91 Å", "Ac": "6 As at 3.17 Å and 6 Cu at 3.50 Å [AcAs₆ octahedron, angles 84 to 96°]", "Cu": "4 As (3 at 2.49 and 1 at 2.68 Å), 3 Li at 2.68 Å, 3 Cu at 3.28 Å and 3 Ac at 3.50 Å [CuAs₄ tetrahedron, angles 101 to 116°]", "As": "4 Cu (3 at 2.49 and 1 at 2.68 Å), 3 Li at 2.91 Å and 3 Ac at 3.17 Å"}, "shortest_distances_of_other_pairs_Å": {"Li–Ac": 3.61}, "lowest_mixture_of_other_formulas": [{"formula": "LiCuAs", "space_group": "P4/nmm", "share_of_atoms": 0.5, "formation_energy_eV_per_atom": -0.436, "structure_is_from": "OQMD"}, {"formula": "AcAs", "space_group": "Fm-3m", "share_of_atoms": 0.333, "formation_energy_eV_per_atom": -1.782, "structure_is_by_analogy": true}, {"formula": "Cu", "share_of_atoms": 0.167}], "energy_above_that_mixture_meV_per_atom": -3}, "structure": {"cell": {"a": 4.232, "c": 7.211}, "sites": [["Li", "1a", 0, 0, 0], ["Ac", "1b", 0, 0, 0.5], ["Cu", "2d", "1/3", "2/3", 0.152], ["As", "2d", "1/3", "2/3", 0.7808]], "relaxed_in": "r²SCAN", "before_relaxation": {"source": "a calculated one from the Alexandria database", "space_group": "P-3m1", "cell": {"a": 4.258, "c": 7.221}, "sites": [["Li", "1a", 0, 0, 0], ["Ac", "1b", 0, 0, 0.5], ["Cu", "2d", "1/3", "2/3", 0.1545], ["As", "2d", "1/3", "2/3", 0.779]]}}, "notes_on_the_results": {"notes": ["Through its 6 As, Li shares faces with 2 Ac and 6 Cu, edges with 6 Li, and corners with 12 Ac and 6 Cu. Through its 6 As, Ac shares faces with 2 Li, edges with 6 Ac and 6 Cu, and corners with 12 Li and 12 Cu. Through its 4 As, Cu shares faces with 3 Li, edges with 3 Ac and 3 Cu, and corners with 3 Li, 6 Ac and 6 Cu (Cu–As–Cu 116°).", "The relaxed crystal is itself among the listed phases, one from Alexandria.", "No lower state came from starting with parallel spins.", "It has no gap, as the valence and conduction bands overlap, by at least 0.26 eV.", "With spin–orbit coupling it has no gap, as the valence and conduction bands overlap by at least 0.32 eV. Without it there is none, as they overlap by at least 0.26 eV. The two overlaps come from different k-points, so a change in them needn't all be the coupling's."]}, "run_times": {"relaxation_and_ground_state": ["The learned potential PET-MAD, first guess at the structure, which DFT may not use (6 atoms): 10 s on 4 vCPUs (Intel Xeon).", "r²SCAN single point, 5 runs (6 atoms): from 13 s (375 k-points, light settings) to 53 s (375 k-points, spin-polarised, light settings) on 4 vCPUs (Intel Xeon), summing to 2.5 min.", "r²SCAN relaxation, 2 runs (6 atoms): 40 s (375 k-points, 2 steps) and 65 s (196 k-points, 7 steps) on 4 vCPUs (Intel Xeon).", "r²SCAN single point with band energies, 2 runs (6 atoms, 450 k-points): 19 s (bands at 11 k-points) and 45 s (bands at 238 k-points) on 4 vCPUs (Intel Xeon).", "r²SCAN single point with band energies (6 atoms, 450 k-points, bands at 776 k-points): 27 s on 16 vCPUs (Intel Xeon).", "r²SCAN single point with density of states (6 atoms, 196 k-points, 1,568-point k-mesh for the density of states): 36 s on 4 vCPUs (Intel Xeon).", "r²SCAN+SOC single point with density of states (6 atoms, 196 k-points, 1,568-point k-mesh for the density of states): 1.8 min on 16 vCPUs (Intel Xeon).", "r²SCAN+SOC single point with band energies (6 atoms, 196 k-points, bands at 9 k-points): 92 s on 4 vCPUs (Intel Xeon).", "Together these used 67 vCPU-minutes."]}}